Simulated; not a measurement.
{"formula": "YAuGe", "space_group": "P6_3mc", "property": "sound speeds, the Debye temperature, and rough estimates of the thermal conductivity", "method": {"name": "Christoffel's equation for sound, starting from the crystal as relaxed in rVV10", "program": "VASP 6.6.1", "run_in": "rVV10", "by_quantity": ["Debye temperature, longitudinal speed of sound, transverse speed of sound: rVV10, from the elastic constants"], "in_general": "The elastic constants, from strained cells in the ground state's own method, give the speeds and the Debye temperature. Cahill's model gives the conductivity of a glass, and Slack's formula a rough one for the crystal, with no scattering calculated and the anharmonicity guessed from Poisson's ratio. In our test on 51 measured crystals, with r²SCAN's elastic constants, Slack's was typically off by a factor of 2.6, either way. The ground state's own program gives the stresses. Our own scripts fit the elastic constants to them, and apply the published formulas."}, "values": {"longitudinal_sound_speed_of_a_polycrystal_in_km/s": 3.97, "shear_sound_speed_of_a_polycrystal_in_km/s": 2.13, "Debye_mean_of_the_sound_speeds_in_km/s": 2.38, "highest_sound_speed_in_any_direction_in_km/s": 4.1, "lowest_sound_speed_in_any_direction_in_km/s": 1.94, "acoustic_impedance_of_a_polycrystal_in_MRayl": 36.2, "Debye_temperature_from_the_elastic_constants_in_K": 254, "least_lattice_thermal_conductivity_at_300_K_by_Cahill's_model_in_W/(m_K)": 0.56, "lattice_thermal_conductivity_at_300_K_by_Slack's_formula_in_W/(m_K)": null}, "structure": {"cell": {"a": 4.516, "c": 7.376}, "sites": [["Y", "2a", 0, 0, 0], ["Au", "2b", "1/3", "2/3", 0.2116], ["Ge", "2b", "1/3", "2/3", 0.7942]], "relaxed_in": "rVV10", "starting_structure": "a measured one from the Crystallography Open Database"}, "notes_on_the_results": {"notes": ["Sound, from the elastic constants by VASP's rVV10: in a polycrystal 3.97 km/s lengthwise and 2.13 in shear, from a bulk modulus of 88.4 GPa, a shear modulus of 41.5 GPa and a density of 9.14 g/cm³. Its acoustic impedance is 36.2 MRayl.", "The three waves' speeds in km/s are 4.10, 2.34 and 1.94 along a; 3.59, 2.34 and 2.34 along c. Over all directions they range from 1.94 to 4.10.", "Debye temperature: 254 K, from a mean speed of 2.38 km/s, which is over the single crystal's directions and weights the slowest waves most.", "Cahill's model gives 0.56 W/(m K) at 300 K for the conductivity that its lattice would have as a glass, which is roughly the least that it could have.", "In rVV10 it is a metal, whose electrons carry and scatter heat, so Slack's estimate is left out."]}, "run_times": {"this_calculation": ["The learned potential PET-OMat, finite-difference Hessian to precondition DFT's relaxation, 4 runs (6 atoms): 8 to 10 s each on 4 vCPUs (Intel Xeon), summing to 36 s.", "VASP, rVV10 relaxation in a fixed cell for the elastic constants, 4 runs (6 atoms, 2,025 k-points): from 14 min (3 steps) to 71 min (6 steps) on 16 vCPUs, summing to 2.5 h.", "Together these used 40 vCPU-hours."]}}